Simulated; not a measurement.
{"formula": "BiCoO3", "space_group": "P4mm", "property": "orbital make-up of the electronic states", "method": {"name": "r²SCAN+U (U = 2.3 eV on Co), with Löwdin's projections of the states", "program": "our DFT code", "known_error": "In our tests on eleven compounds of Cr to Ni, VASP's U, which acts on other orbitals than our DFT code's, gave the d states 1 to 9 points more of the valence edge, in one made the lowest empty state another band's, and moved the d states' centre up by up to 0.4 eV and the anion's p down by up to 0.6 in the five where those were compared, while another choice of orbitals often changes a share by 10 to 60% of itself."}, "notes": ["Our DFT code projects the states on free atoms' orbitals, made orthogonal by Löwdin's method, and our own script averages over energy, so counts and shares are approximate.", "A shell's centre is the mean energy of the middle 80% of its filled states, over all its element's atoms, and its marks are the means around their 10% and 90% points. Its count includes its share of the bonds, so a formally empty shell has one too.", "What a shell has below the lowest energy that is counted, as in the 2s bands of N, O and F, is left out, so its count can be short.", "Energies are from the valence-band top, and states are counted down to −12 eV, or −17 for Bi 6s. A shell may have gaps between its marks, so its centre is a mean and needn't be a level. Weight in a distant band can pull a mark far out, and the centre too.", "The U lowers the filled states of the shell that it acts on and raises the empty ones, so these figures depend on its size.", "The shares of the highest filled and the lowest empty state are means over any states that are degenerate with them. Those within 0.3 eV can differ, since a flatter band nearby can outweigh that state.", "The rest of the states lies in shells that aren't named, such as most elements' outer s, or in no orbital, as between the atoms. Most metals' empty p shells aren't projected on, so their neighbours' counts and shares take in part of that weight.", "These states are calculated without spin–orbit coupling, which would split Bi 6p.", "The remaining notes are on the crystal's structure and ground state.", "In our tests on oxides, the gap in r²SCAN with a U missed measured ones by 0.5 eV on average, and was about as often too wide as too narrow.", "With spin–orbit coupling a gap in r²SCAN+U is usually too narrow, so it needn't be nearer the real one than the gap without.", "r²SCAN+U can choose the wrong magnetic order, or give one to a crystal that really has none."], "caution": "The crystal's structure or ground state is in some doubt; see the notes after the results.", "values": {"filled_shells": {"Bi 6s": {"electrons_per_atom": 1.7, "centre_eV": -8.33, "lower_mark_eV": -9.9, "upper_mark_eV": -1.4}, "Bi 6p": {"electrons_per_atom": 1.3, "centre_eV": -3.47, "lower_mark_eV": -5.7, "upper_mark_eV": -1.1}, "Co 3d": {"electrons_per_atom": 6.9, "centre_eV": -4.06, "lower_mark_eV": -6.3, "upper_mark_eV": -0.9}, "O 2p": {"electrons_per_atom": 5.0, "centre_eV": -2.71, "lower_mark_eV": -5.8, "upper_mark_eV": -0.7}}, "shares_within_0.3_eV_of_the_valence_band_top_percent": {"O 2p": 73, "Co 3d": 15, "Bi 6s": 7, "Bi 6p": 3, "the rest": 2}, "shares_within_0.3_eV_of_the_conduction_band_bottom_percent": {"Co 3d": 72, "O 2p": 22, "Bi 6p": 3, "the rest": 3}, "shares_of_the_highest_filled_state_percent": {"O 2p": 74, "Bi 6s": 17, "Bi 6p": 4, "Co 3d": 4, "the rest": 1}, "shares_of_the_lowest_empty_state_percent": {"Bi 6p": 50, "Co 3d": 25, "O 2p": 10, "the rest": 15}}, "structure": {"cell": {"a": 3.723, "c": 4.76}, "sites": [["Bi", "1a", 0, 0, 0], ["Co", "1b", 0.5, 0.5, 0.4265], ["O", "1b", 0.5, 0.5, 0.7932], ["O", "2c", 0.5, 0, 0.2711]], "relaxed_in": "r²SCAN+U (U = 2.3 eV on Co)", "starting_structure": "a calculated one from the Alexandria database"}, "ground_state": {"method": "r²SCAN+U", "program": "our DFT code", "energy_above_hull_meV_per_atom": 42, "magnetic_order": "antiferromagnetic"}, "notes_on_the_results": {"notes": ["The remaining notes are on the crystal's structure and ground state.", "The electrons with a U may settle in several states, and this is the lowest that a search found in this cell."]}, "run_times": {"this_property": ["Our DFT code, r²SCAN+U single point with density of states (10 atoms, 150 k-points, 1,452-point k-mesh for the density of states, spin-polarised): 16 s on 16 vCPUs (AMD EPYC)."]}}